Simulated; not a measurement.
{"formula": "Rb3NaCr2Br9", "space_group": "P-3m1", "property": "relaxed structure and formation energy", "method": {"name": "r²SCAN+U+rVV10 (U = 1 eV on Cr)", "program": "dft", "known_error": "On oxides and halides with a U in our tests, it missed measured formation enthalpies by 0.03 eV per atom and volumes by 2% on average. Its competing phases and elements may have used any of our builds. Put on one zero, their energies agreed within 0.13 meV per atom in nine of ten, but about one magnetic run in fifty ended in another state."}, "notes": ["A learned potential took the relaxation's first steps, and DFT finished it. No distortion of lower symmetry was looked for, except any that an order of spins or orbitals brings, so the crystal may be unstable against one.", "The hull is built from a list of measured and predicted phases of these elements, in the same method. Most of those were relaxed by a learned potential and then loosely by DFT, which in a few left the potential's cell as it was.", "The energies of the metals with a U, and of O₂, F₂ and Cl₂, each have a shift that is fitted to measured formation enthalpies.", "A label such as Rb1 counts that element's sites, in the structure's order.", "The formation energy is relative to bcc Rb, bcc Na, Cr's fitted energy and solid Br₂.", "Our list of phases has no other structure of this formula, so none was compared.", "In our tests on five chlorides and bromides, the gap in r²SCAN with a U was up to 1.5 eV too narrow.", "r²SCAN+U+rVV10 can choose the wrong magnetic order, or give one to a crystal that really has none."], "caution": "Some of these results are doubtful; see the notes after them.", "values": {"formation_energy_eV_per_atom": -1.488, "energy_above_hull_meV_per_atom": 36, "band_gap_eV": 0.2, "gap_is_direct": true, "least_direct_gap_eV": 0.2, "density_g_per_cm3": 4.09, "volume_Å3_per_atom": 29.81, "magnetic_order": "ferromagnetic", "kind_of_order_is_decided_in_this_method": false, "net_moment_μB_per_formula_unit": 7.0, "dimensions_of_bonding": 3, "is_polar": false, "nearest_neighbours_Å": {"Cr–Br": 2.52, "Na–Br": 2.8, "Rb–Br": 3.7}, "neighbours": {"Rb1": "12 Br (6 at 3.70 and 6 at 3.74 Å) [RbBr₁₂ cuboctahedron]", "Rb2": "12 Br (6 at 3.74, 3 at 3.77 and 3 at 3.81 Å) [RbBr₁₂ cuboctahedron]", "Na": "6 Br at 2.80 Å [NaBr₆ octahedron]", "Cr": "6 Br (3 at 2.52 and 3 at 2.64 Å) [CrBr₆ octahedron]", "Br1": "2 Cr at 2.64 Å (180° apart) and 4 Rb (2 at 3.74 and 2 at 3.81 Å)", "Br2": "1 Cr at 2.52 Å, 1 Na at 2.80 Å and 4 Rb (1 at 3.70, 2 at 3.74 and 1 at 3.77 Å)"}, "lowest_mixture_of_other_formulas": [{"formula": "Rb3Cr2Br9", "space_group": "P6_3/mmc", "share_of_atoms": 0.467, "formation_energy_eV_per_atom": -1.465, "structure_is_by_analogy": true}, {"formula": "Rb2CrBr4", "space_group": "Cmce", "share_of_atoms": 0.233, "formation_energy_eV_per_atom": -1.573, "structure_is_by_analogy": true}, {"formula": "RbCrBr3", "space_group": "C2/c", "share_of_atoms": 0.167, "formation_energy_eV_per_atom": -1.401, "structure_is_by_analogy": true}, {"formula": "NaBr", "space_group": "Fm-3m", "share_of_atoms": 0.133, "formation_energy_eV_per_atom": -1.8, "structure_is_from": "the Materials Project"}], "energy_above_that_mixture_meV_per_atom": 36}, "structure": {"cell": {"a": 7.477, "c": 9.236}, "sites": [["Rb", "1a", 0, 0, 0], ["Rb", "2d", "1/3", "2/3", 0.3405], ["Na", "1b", 0, 0, 0.5], ["Cr", "2d", "1/3", "2/3", 0.8357], ["Br", "3e", 0.5, 0, 0], ["Br", "6i", 0.1729, 0.8271, 0.6817]], "relaxed_in": "r²SCAN+U+rVV10 (U = 1 eV on Cr)", "before_relaxation": {"source": "a calculated one from the Alexandria database", "space_group": "P-3m1", "cell": {"a": 7.605, "c": 9.443}, "sites": [["Rb", "1a", 0, 0, 0], ["Rb", "2d", "1/3", "2/3", 0.3354], ["Na", "1b", 0, 0, 0.5], ["Cr", "2d", "1/3", "2/3", 0.8367], ["Br", "3e", 0.5, 0, 0], ["Br", "6i", 0.1748, 0.8252, 0.6859]]}}, "notes_on_the_results": {"notes": ["Through its 6 Br, Na shares corners with 6 Cr. Through its 6 Br, Cr shares corners with 3 Na and 3 Cr (Cr–Br–Cr 180°). That count leaves out Rb.", "The magnetic order is undecided, since an order that lay near or below parallel spins in rougher runs has no final run on this structure.", "A distortion to a lower symmetry strains the crystal by up to 1.0% and shifts atoms by up to 0.04 Å, which is averaged out in the structure that is given. Before that averaging, Cr has 6 Br at 2.48 to 2.66 Å.", "Occupations of the d shells' natural orbitals, out of 1 for each spin, with U = 1 eV on Cr: Cr, majority 0.99 × 3, 0.70, 0.37 and minority 0.19, 0.16, 0.06 × 3.", "The electrons with a U may settle in several states, and this is the lowest that a search found in this cell.", "The band gap is direct, at L. Both edges of the gap belong to the majority spin."]}, "run_times": {"relaxation_and_ground_state": ["The learned potential PET-OMat, first guess at the structure, which DFT may not use (15 atoms): 9 s on 4 vCPUs (AMD EPYC).", "r²SCAN+U+rVV10 single point (15 atoms, 18 k-points, spin-polarised): 62 s on 4 vCPUs (Intel Xeon).", "r²SCAN+U+rVV10 search for the lowest filling of the orbitals, 2 runs (15 atoms, 9 k-points, spin-polarised, light settings): 29 s to 5.0 min each on 4 vCPUs (Intel Xeon).", "r²SCAN+U+rVV10 search for the lowest filling of the orbitals (30 atoms, 4 k-points, spin-polarised, light settings): 37 s on 16 vCPUs (Intel Xeon).", "r²SCAN+U+rVV10 single point, 7 runs (15 atoms, 18 k-points, spin-polarised): 18 to 51 s each on 4 vCPUs (Intel Xeon), summing to 4.2 min.", "r²SCAN+U+rVV10 single point, 22 runs (spin-polarised): from 14 s (15 atoms, 72 k-points, light settings) to 2.7 min (60 atoms, 32 k-points, light settings) on 16 vCPUs, summing to 17 min.", "r²SCAN+U+rVV10 relaxation, 12 runs (spin-polarised): from 21 s (15 atoms, 48 k-points, 5 steps) to 6.9 min (30 atoms, 144 k-points, 3 steps) on 16 vCPUs, summing to 23 min.", "r²SCAN+U+rVV10 single point with band energies, 3 runs (15 atoms, 100 k-points, spin-polarised): from 53 s (bands at 90 k-points) to 68 s (bands at 15 k-points) on 16 vCPUs (Intel Xeon), summing to 3.0 min.", "Together these used 12 vCPU-hours."]}}